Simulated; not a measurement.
{"formula": "LiEuBi", "space_group": "Pnma", "property": "Bader charges", "method": {"name": "r²SCAN+rVV10, with Bader's analysis of the density", "program": "our DFT code", "known_error": "In our tests on over 100 crystals, our DFT code's and VASP's mean charges of an element differed by 0.01 e in the median, and by about 0.3 e at most, in perchlorates, where our DFT code's match a calculation with all the electrons."}, "notes": ["A Bader charge is not an oxidation state: in a salt it's usually smaller, and in an alloy it also counts how the atoms share the space.", "Our own script averages the atoms' charges, and gives any maximum of the density on a bond between two like atoms of a non-metal or metalloid to those atoms.", "Electrons between the atoms, as in an electride, count as an atom's unless the density has a maximum there.", "The values leave out spin–orbit coupling.", "The remaining notes are on the crystal's structure and ground state.", "r²SCAN can make the volume of a compound of divalent Eu 5% too small."], "caution": "The crystal's structure or ground state is in some doubt; see the notes after the results.", "values": {"mean_charges_e": {"Li": 0.85, "Eu": 1.23, "Bi": -2.09}, "mean_basin_volumes_Å3": {"Li": 4.0, "Eu": 23.7, "Bi": 53.5}}, "structure": {"cell": {"a": 7.923, "b": 4.841, "c": 8.463}, "sites": [["Li", "4c", 0.164, 0.25, 0.077], ["Eu", "4c", 0.0038, 0.25, 0.7116], ["Bi", "4c", 0.2732, 0.25, 0.4078]], "relaxed_in": "r²SCAN+rVV10", "starting_structure": "a calculated one from the Materials Project"}, "ground_state": {"method": "r²SCAN+rVV10", "program": "our DFT code", "energy_above_hull_meV_per_atom": 0, "magnetic_order": "ferromagnetic"}, "notes_on_the_results": {"notes": ["The remaining notes are on the crystal's structure and ground state.", "r²SCAN puts europium's filled 4f states too high, which often closes a gap, and then makes its magnetic order unreliable. In that functional the crystal's electrons nearly fill whole bands, so the real one may well be a semiconductor.", "Spin–orbit coupling takes the ground state's density of states at the Fermi level from 0.11 to 0.42 per eV per atom.", "r²SCAN+rVV10 can choose the wrong magnetic order in a metal."]}, "run_times": {"this_property": ["Our DFT code, r²SCAN+rVV10 single point with Bader charges (12 atoms, 300 k-points, spin-polarised): 42 s on 16 vCPUs (AMD EPYC)."]}}